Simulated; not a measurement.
{"formula": "CsTlIn2Br8", "space_group": "I-4", "property": "spin–orbit splittings at the band edges", "method": {"name": "r²SCAN with spin–orbit coupling", "program": "dft", "known_error": "In our tests on 11 semiconductors with no atom heavier than tellurium, r²SCAN's split-off energies were typically 5% under the measured ones (in Carrier and Wei, arXiv:cond-mat/0403409), while its gaps are usually too narrow, and its spin splittings have had only one test against measurement (Sakano et al., arXiv:1205.3005)."}, "notes": ["The bands, and so the gap, were made self-consistent with spin–orbit coupling, with no atom moved.", "Coordinates of k are in the reciprocal axes of the conventional cell.", "The remaining notes are on the crystal's structure and ground state.", "Without spin–orbit coupling, the gap in r²SCAN+rVV10 of a halide of Tl or Pb is typically about 10% too narrow.", "With spin–orbit coupling a gap in r²SCAN+rVV10 is usually too narrow, so it needn't be nearer the real one than the gap without."], "structure": {"cell": {"a": 7.359, "c": 16.491}, "sites": [["Cs", "2a", 0, 0, 0], ["Tl", "2c", 0, 0.5, 0.25], ["In", "2b", 0, 0, 0.5], ["In", "2d", 0, 0.5, 0.75], ["Br", "8g", 0.1455, 0.2408, 0.4118], ["Br", "8g", 0.1637, 0.7403, 0.8315]], "relaxed_in": "r²SCAN+rVV10", "starting_structure": "a calculated one from the Alexandria database"}, "values": {"r²SCAN_gap_without_the_coupling_eV": 3.48, "r²SCAN_gap_with_the_coupling_eV": 3.3, "valence_top_at": "near k = (0.13, 0.5, 0.04)", "conduction_bottom_at": "near k = (0.25, 0.35, 0.98)", "valence_spin_splitting_meV": 49, "conduction_spin_splitting_meV": 150}, "ground_state": {"method": "r²SCAN+rVV10", "program": "dft", "energy_above_hull_meV_per_atom": 43, "magnetic_order": "none"}, "notes_on_the_results": {"notes": ["Without the coupling, neither edge is a threefold level that lies clear of the other bands, so no split-off energy is given.", "Spins at the valence edge: the band's two branches lie 49 meV apart. The edge is a valley away from the k-points at which time reversal makes them meet, so it has no linear coefficient. Of such points the band comes nearest to the edge at the zone-boundary point k = (0.5, 0, 0.5), 43 meV lower, near which its branches part by 2αk, with α of 0.27 eV Å roughly along [1 −3 −1], 0.12 roughly along [3 0 1], and next to nothing at right angles to both.", "Spins at the conduction edge: the band's two branches lie 145 meV apart. The edge is a valley away from the k-points at which time reversal makes them meet, so it has no linear coefficient. Of such points the band comes nearest to the edge at the zone-boundary point k = (0, 0, 1), 62 meV higher, near which its branches part by 2αk, with α of 0.14 eV Å across [0 0 1] and next to nothing along it."]}, "run_times": {"this_property": ["r²SCAN single point, 2 runs (12 atoms): 6 s (3×3×3 k-mesh) and 14 s (5×5×5 k-mesh) on 4 vCPUs (AMD EPYC).", "r²SCAN single point with band energies (12 atoms, 3×3×3 k-mesh, bands at 26 k-points): 26 s on 4 vCPUs (Intel Xeon).", "r²SCAN single point with band energies, 2 runs (12 atoms, 3×3×3 k-mesh): 8 s (bands at 42 k-points) and 18 s (bands at 45 k-points) on 16 vCPUs.", "r²SCAN+SOC single point with band energies (12 atoms, 3×3×3 k-mesh, with a search for the band edges over many further k-points): 58 s on 16 vCPUs (Intel Xeon).", "Together these used 25 vCPU-minutes."]}}